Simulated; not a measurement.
{"formula": "NH4NaS", "space_group": "R-3m", "property": "spin–orbit splittings at the band edges", "method": {"name": "r²SCAN with spin–orbit coupling", "program": "dft", "known_error": "In our tests on 11 semiconductors with no atom heavier than tellurium, r²SCAN's split-off energies were typically 5% under the measured ones (in Carrier and Wei, arXiv:cond-mat/0403409), while its gaps are usually too narrow, and its spin splittings have had only one test against measurement (Sakano et al., arXiv:1205.3005)."}, "notes": ["The bands, and so the gap, were made self-consistent with spin–orbit coupling, with no atom moved.", "The crystal has an inversion, which with time reversal keeps every level twofold, so no band's spins are split.", "Coordinates of k are in the reciprocal axes of the conventional cell.", "The remaining notes are on the crystal's structure and ground state.", "The gap in r²SCAN+rVV10 is typically 20 to 30% too narrow, by our tests."], "values": {"r²SCAN_gap_without_the_coupling_eV": 3.5, "r²SCAN_gap_with_the_coupling_eV": 3.5, "valence_top_at": "zone-boundary point k = (0.5, 0, 0.5)", "conduction_bottom_at": "Γ", "valence_spin_splitting_meV": 0, "valence_spin_splitting_coefficient_α_eV_Å": 0, "conduction_spin_splitting_meV": 0, "conduction_spin_splitting_coefficient_α_eV_Å": 0}, "structure": {"cell": {"a": 4.876, "c": 25.056}, "sites": [["Na", "6c", 0, 0, 0.127], ["N", "6c", 0, 0, 0.3709], ["H", "6c", 0, 0, 0.3293], ["H", "18h", 0.1157, 0.8843, 0.3867], ["S", "6c", 0, 0, 0.2375]], "relaxed_in": "r²SCAN+rVV10", "starting_structure": "a calculated one from the Alexandria database"}, "ground_state": {"method": "r²SCAN+rVV10", "program": "dft", "energy_above_hull_meV_per_atom": 17, "magnetic_order": "none"}, "notes_on_the_results": {"notes": ["Without the coupling, neither edge is a threefold level that lies clear of the other bands, so no split-off energy is given."]}, "run_times": {"this_property": ["r²SCAN single point, 2 runs (14 atoms): 8 s (64 k-points) and 9 s (256 k-points) on 4 vCPUs (Intel Xeon).", "r²SCAN single point with band energies, 2 runs (14 atoms, 64 k-points): 5 s (bands at 21 k-points) and 13 s (bands at 56 k-points) on 4 vCPUs (Intel Xeon).", "r²SCAN+SOC single point with band energies (14 atoms, 64 k-points, with a search for the band edges over many further k-points): 14 s on 16 vCPUs (Intel Xeon).", "Together these used 6.1 vCPU-minutes."]}}